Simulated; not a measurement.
{"formula": "Ca3MgCu3", "space_group": "P2_1/m", "property": "Bader charges", "method": {"name": "r²SCAN, with Bader's analysis of the density", "program": "our DFT code", "known_error": "In our tests on over 100 crystals, our DFT code's and VASP's mean charges of an element differed by 0.01 e in the median, and by about 0.3 e at most, in perchlorates, where our DFT code's match a calculation with all the electrons."}, "notes": ["Sites are numbered by element in the order of the structure's list, and are given only where an element's atoms differ by 0.05 e or more.", "A Bader charge is not an oxidation state: in a salt it's usually smaller, and in an alloy it also counts how the atoms share the space.", "Our own script averages the atoms' charges, and gives any maximum of the density on a bond between two like atoms of a non-metal or metalloid to those atoms.", "Electrons between the atoms, as in an electride, count as an atom's unless the density has a maximum there."], "values": {"mean_charges_e": {"Ca": 1.18, "Mg": 1.22, "Cu": -1.59}, "charges_of_unlike_sites_e": {"Ca1": 1.23, "Ca2": 1.11, "Ca3": 1.21, "Cu1": -1.41, "Cu2": -1.61, "Cu3": -1.75}, "mean_basin_volumes_Å3": {"Ca": 20.9, "Mg": 10.5, "Cu": 33.8}}, "structure": {"cell": {"a": 8.889, "b": 4.202, "c": 10.052, "beta": 111.41}, "sites": [["Ca", "2e", 0.0331, 0.25, 0.2633], ["Ca", "2e", 0.6756, 0.25, 0.4166], ["Ca", "2e", 0.6901, 0.25, 0.8726], ["Mg", "2e", 0.2759, 0.25, 0.8362], ["Cu", "2e", 0.051, 0.25, 0.9715], ["Cu", "2e", 0.0543, 0.25, 0.5612], ["Cu", "2e", 0.5278, 0.25, 0.0768]], "relaxed_in": "r²SCAN", "starting_structure": "a calculated one from the Alexandria database"}, "ground_state": {"method": "r²SCAN", "program": "our DFT code", "energy_above_hull_meV_per_atom": 23, "magnetic_order": "none"}, "run_times": {"this_property": ["Our DFT code, r²SCAN single point with Bader charges (14 atoms, 270 k-points): 37 s on 16 vCPUs (Intel Xeon)."]}}